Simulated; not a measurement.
{"formula": "Y4Ir3Au", "space_group": "P4/mmm", "property": "orbital make-up of the electronic states", "method": {"name": "r²SCAN, with Löwdin's projections of the states", "program": "our DFT code", "known_error": "In our tests on 61 crystals, our DFT code and VASP agreed within 0.05 eV on a centre and 1 point on a share nine times in ten, but another choice of orbitals often changes a share by 10 to 60% of itself, and typically moves a centre by 0.1 eV, or by 0.3 for an early metal's d and 0.7 for a metal's p."}, "notes": ["Our DFT code projects the states on free atoms' orbitals, made orthogonal by Löwdin's method, and our own script averages over energy, so counts and shares are approximate.", "A shell's centre is the mean energy of the middle 80% of its filled states, over all its element's atoms, and its marks are the means around their 10% and 90% points. Its count includes its share of the bonds, so a formally empty shell has one too.", "Energies are from the Fermi level, and states are counted down to −12 eV, or −17 for Y 4d. A shell may have gaps between its marks, so its centre is a mean and needn't be a level. Weight in a distant band can pull a mark far out, and the centre too.", "Densities of states are of both spins, and are converged to about 5%, except beside narrow peaks and in dips. Those at the Fermi level are averaged over about 0.1 eV, so beside a steep edge they take in its tail.", "The rest of the states lies in shells that aren't named, such as most elements' outer s, or in no orbital, as between the atoms. Most metals' empty p shells aren't projected on, so their neighbours' counts and shares take in part of that weight.", "The d shell of Y is wide enough to take in part of the neighbours' states, so its weight in the filled states and at the Fermi level can be too high.", "These states are calculated without spin–orbit coupling, which would split Au 5d and Ir 5d.", "The remaining notes are on the crystal's structure and ground state.", "The magnetic orders were compared without spin–orbit coupling, which is strong on Ir, and can change which is lowest."], "caution": "The crystal's structure or ground state is in some doubt; see the notes after the results.", "structure": {"cell": {"a": 4.889, "c": 6.916}, "sites": [["Y", "4i", 0, 0.5, 0.2444], ["Ir", "1a", 0, 0, 0], ["Ir", "1b", 0, 0, 0.5], ["Ir", "1c", 0.5, 0.5, 0], ["Au", "1d", 0.5, 0.5, 0.5]], "relaxed_in": "r²SCAN", "starting_structure": "a calculated one from the Alexandria database"}, "values": {"filled_shells": {"Y 4d": {"electrons_per_atom": 2.1, "centre_eV": -2.9, "lower_mark_eV": -5.2, "upper_mark_eV": -0.8}, "Ir 5d": {"electrons_per_atom": 8.1, "centre_eV": -2.55, "lower_mark_eV": -3.7, "upper_mark_eV": -1.5}, "Au 5d": {"electrons_per_atom": 9.6, "centre_eV": -5.38, "lower_mark_eV": -5.7, "upper_mark_eV": -4.2}}, "states_at_the_fermi_level_per_eV_per_atom": 0.5, "mean_states_per_eV_per_atom_in_ranges_from_the_fermi_level": {"−1.5 to 0 eV": 0.4, "−0.3 to 0 eV": 0.43, "0 to 0.3 eV": 0.52, "0 to 1.5 eV": 0.61}, "shares_at_the_fermi_level_percent": {"Y 4d": 38, "Ir 5d": 36, "Au 5d": 2, "the rest": 24}, "states_at_the_fermi_level_per_eV_per_atom_of_its_element": {"Y 4d": 0.37, "Ir 5d": 0.48, "Au 5d": 0.095}}, "ground_state": {"method": "r²SCAN", "program": "our DFT code", "energy_above_hull_meV_per_atom": 23, "magnetic_order": "ferromagnetic", "kind_of_order_is_decided_in_this_method": false}, "notes_on_the_results": {"notes": ["Within 1.5 eV of the Fermi level the density of states, per eV and atom and averaged over about 0.1 eV, is highest (0.77) at the upper end of that range. Within 1.5 eV of the Fermi level it is lowest (0.25) at −0.70 eV.", "The remaining notes are on the crystal's structure and ground state.", "The crystal lies 23 meV per atom above another structure of this formula, one built by analogy with a form of Y₄Ag₃Au, in space group P4/mmm too but with its atoms arranged differently.", "The magnetic order is undecided, since the lowest states are too close to rank with confidence. DFT often gives a metal weak moments that the real one lacks, so this one's may not be real."]}, "run_times": {"this_property": ["Our DFT code, r²SCAN single point with density of states (8 atoms, 245 k-points, 1,960-point k-mesh for the density of states, spin-polarised): 46 s on 16 vCPUs (Intel Xeon)."]}}